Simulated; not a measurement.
{"formula": "RbZn2(BO3)Br2", "space_group": "R32", "property": "lattice thermal conductivity", "of": {"temperature_K": 300}, "method": {"name": "the phonons' Boltzmann equation with three-phonon, four-phonon and isotope scattering, and wave-like tunnelling between branches, on forces from r²SCAN", "program": "The DFT code, and phono3py 4.13, with our own scripts for the force constants, the four-phonon rates and the isotopes' scattering", "known_error": "In our test of r²SCAN near 300 K on 44 crystals that are bonded in three dimensions, it lay typically 13% above single crystals' measured values and 50% above polycrystals', and one in ten was off by a factor of 2. Our first tests had four-phonon rates from the quartic constants alone. With this record's method, on r²SCAN's or r²SCAN+rVV10's forces from the DFT code, 68 crystals' conductivities near 300 K lay a median of 12% above their measured values, and missed them by a factor of 1.3 on average. Most of those have no molecular ion."}, "notes": ["The crystal is taken as perfectly ordered, and any mixing of its elements on one kind of site, as in a solid solution, would usually lower the conductivity, and greatly if their masses differ widely.", "The conductivity is a mean over directions, for the perfect lattice as it is at 0 K, whether or not that survives to this temperature.", "The force constants were fitted to the forces in 158 randomly displaced supercells, with Born charges found by perturbation theory with r²SCAN.", "The strongest bonds set the cubic forces' share, which says little of a loosely held atom.", "The carriers' medians are weighted by the heat that each mode carries, and that of the free path needn't be the product of the other two. These medians follow whichever modes still carry the heat, so more scattering can raise them.", "Branches are counted from the lowest at each wavevector.", "The phonons' mesh has 1,089 wavevectors, and a listed mode's share of the heat is that of all its equivalent wavevectors together. The modes nearest Γ also stand for the longer waves that the mesh misses, so their shares, and those of the lowest frequencies, depend on the mesh. The four-phonon rates are sampled at random, so the lifetime and share of a mode that is scattered mostly that way can be far off.", "Tunnelling between branches is in the conductivity, and is left out of the shares of the heat and of the medians.", "Wavevectors q are in the reciprocal axes of the conventional cell.", "The remaining notes are on the crystal's structure and ground state.", "The gap in r²SCAN is typically 20 to 30% too narrow, by our tests."], "structure": {"cell": {"a": 4.986, "c": 29.466}, "sites": [["Rb", "3a", 0, 0, 0], ["Zn", "6c", 0, 0, 0.1902], ["B", "3b", 0, 0, 0.5], ["O", "9e", 0.2759, 0, 0.5], ["Br", "6c", 0, 0, 0.2717]], "relaxed_in": "r²SCAN", "starting_structure": "a calculated one from the Open Quantum Materials Database"}, "values": {"conductivity_W_per_m_K": 1.1, "conductivity_by_axis_W_per_m_K": {"a": 1.3, "b": 1.3, "c": 0.74}, "isotopically_pure_conductivity_W_per_m_K": 1.1, "conductivity_in_100_nm_grains_W_per_m_K": 0.99, "conductivity_by_axis_within_one_100_nm_grain_W_per_m_K": {"a": 1.2, "b": 1.2, "c": 0.63}, "frequency_below_which_heat_is_carried_in_100_nm_grains_cm-1": {"50%": 51, "90%": 160}, "percent_of_heat_by_the_lowest_three_branches_in_100_nm_grains": 45, "lattice_thermal_diffusivity_mm2_per_s": 0.79, "isochoric_heat_capacity_MJ_per_m3_K": 1.38, "heat_carriers": {"median_free_path_nm": null, "median_speed_km_per_s": 1.4, "median_lifetime_ps": null, "percent_of_heat_capacity_that_carries_half_the_heat": null}, "frequency_below_which_heat_is_carried_cm-1": {"50%": 48, "90%": 155}, "percent_of_heat_by_frequency_cm-1": {"0 to 20": 16, "20 to 40": 28, "40 to 60": 15, "60 to 80": 10, "80 to 100": 8, "100 to 120": 4, "120 to 140": 2, "140 to 160": 8, "160 to 180": 3, "180 to 200": 2, "over 200": 4}, "percent_of_heat_by_branch": {"1": 14, "2": 17, "3": 17, "4": 6, "5": 6, "6": 6, "7 to 27": 33}, "modes_that_carry_the_most_heat": [{"branch": 2, "at": "q = (1/11, 0, 0)", "equivalent_wavevectors": 6, "frequency_cm-1": 15, "speed_km_per_s": 1.3, "lifetime_ps": null, "percent_of_heat": null}, {"branch": 1, "at": "q = (1/11, 0, 0)", "equivalent_wavevectors": 6, "frequency_cm-1": 9, "speed_km_per_s": 1.4, "lifetime_ps": null, "percent_of_heat": null}, {"branch": 2, "at": "q = (1/11, 0, 1/3)", "equivalent_wavevectors": 6, "frequency_cm-1": 14, "speed_km_per_s": 1.2, "lifetime_ps": null, "percent_of_heat": null}, {"branch": 3, "at": "q = (0, 0, 1/3)", "equivalent_wavevectors": 2, "frequency_cm-1": 12, "speed_km_per_s": 3.1, "lifetime_ps": null, "percent_of_heat": null}, {"branch": 1, "at": "q = (1/11, 0, 1/3)", "equivalent_wavevectors": 6, "frequency_cm-1": 11, "speed_km_per_s": 1.3, "lifetime_ps": null, "percent_of_heat": null}, {"branch": 1, "at": "q = (0, 1/11, 1/3)", "equivalent_wavevectors": 6, "frequency_cm-1": 13, "speed_km_per_s": 1.5, "lifetime_ps": null, "percent_of_heat": null}, {"branch": 3, "at": "q = (0, 1/11, 4/3)", "equivalent_wavevectors": 6, "frequency_cm-1": 36, "speed_km_per_s": 2.8, "lifetime_ps": null, "percent_of_heat": null}, {"branch": 1, "at": "q = (0, 0, 1/3)", "equivalent_wavevectors": 2, "frequency_cm-1": 5, "speed_km_per_s": 1.2, "lifetime_ps": null, "percent_of_heat": null}], "heat_capacity_weighted_anharmonic_linewidth_percent_of_frequency": 3.6, "cubic_forces_at_classical_thermal_displacements_percent_of_harmonic": 18, "four_phonon_percent_of_heat_carrying_phonons_scattering": 16, "tunnelling_percent_of_conductivity": 14}, "ground_state": {"method": "r²SCAN", "program": "dft", "energy_above_hull_meV_per_atom": 0, "magnetic_order": "none"}, "notes_on_the_results": {"notes": ["The isotopes' scattering is by Tamura's formula, with each atom's density of modes from our own sum over 37,037 wavevectors, in place of phono3py's widths.", "The four-phonon rates are our own sum of the golden rule. Beside the quartic constants, their amplitude has the cubic ones in second order, which cancel much of the quartic term where stiff bonds swing.", "Resonances, which the three-phonon rates already count, are subtracted from the four-phonon ones, and a rate that then falls below zero is set to zero.", "The conductivity along c may not be converged, since the mesh of phonons has no more wavevectors along c than the coarser one that checks it.", "In a piezoelectric crystal single modes' lifetimes are sensitive to the dynamical quadrupoles, which are left out. So the listed modes have no lifetimes or shares of the heat, and only the speed is given for the carriers.", "The conductivity would be 18% higher without four-phonon scattering, and 1% lower in the relaxation-time approximation.", "Our own correction for the longest sound waves, which phono3py's mesh samples poorly, gives 4% of the conductivity.", "The grains' walls are taken to scatter every phonon. The conductivity in grains includes 0.15 W/(m K) of tunnelling, which was calculated again with the walls' scattering added to the modes' widths. The values by axis within one grain include tunnelling.", "Tunnelling isn't calculated again for the mean values without four-phonon scattering and with one isotope of each element, but is held at 0.15 W/(m K).", "By the fitted force constants, the lowest optical mode at Γ is 32 cm⁻¹, moving the atoms mostly perpendicular to c, with 36% of its kinetic energy on Zn, 25% on Br, 19% on Rb and 17% on O; and the lowest mode of the waves that double the cell, at q = (1/2, 0, 1/2), is 18 cm⁻¹, moving the atoms mostly perpendicular to c, with 63% of its kinetic energy on Br and 35% on Rb. Under 40 cm⁻¹ the fit can be off by tens of cm⁻¹, and can hide a weak instability. A mode can be low because its atoms are heavy, so these shares needn't show which atom is held most loosely.", "A separate calculation of its harmonic spectrum, by frozen waves, found no imaginary mode at its own wavevectors."]}, "run_times": {"this_property": ["Drawing of randomly displaced supercells: 1 s on 4 vCPUs (AMD EPYC).", "r²SCAN single point, 132 runs: from 10 s (27 atoms, 6 k-points) to 28 s (36 atoms, 2×2×2 k-mesh) on 4 vCPUs (AMD EPYC), summing to 39 min.", "r²SCAN single point, 30 runs (45 atoms): from 6 s (6 k-points) to 17 s (2×2×2 k-mesh) on 16 vCPUs (AMD EPYC), summing to 5.0 min.", "r²SCAN DFPT permittivity and Born charges with their ground state (9 atoms, 49 k-points, further k-points of its own for the field's response): 20 s on 4 vCPUs (AMD EPYC).", "phono3py and our own script, phonon Boltzmann transport with three-phonon scattering and randomly sampled four-phonon processes, after a fit of force constants to given forces (9 atoms, 1,089 three-phonon q-points): 16 min on 16 vCPUs (AMD EPYC).", "Together these used 8.2 vCPU-hours."]}}